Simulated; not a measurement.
{"material": "amorphous Si₆₁B₃₉ oxynitride with 32% N", "family": "silicate glasses and oxynitrides", "design": {"base": "Si", "second": "B", "second_percent": 39, "third": null, "third_percent": 0, "fourth": null, "fourth_percent": 0, "nitrogen": 32}, "nominal_atomic_percent": {"B": 15.26, "N": 19.48, "O": 41.4, "Si": 23.87}, "method": "The learned potential PET-MAD-S 1.6 cooled 6 melts of about 98 atoms (starting temperature 3800 to 4500 K) at 110 to 120 K/ps, with its pressure corrected to DFT's, to 45% of their starting temperature, and then to 300 K in a few ps. r²SCAN+rVV10 then relaxed each glass's atoms and volume at 0 K. Springs kept the hot anions from pairing. So fast a quench leaves more disorder than a real glass has, and the composition may really crystallise or unmix. VASP then calculated the cells in r²SCAN+rVV10 at one k-point, without spin. A cell counts as relaxed if no force is over 0.15 eV/Å. A learned potential proposes how the ions follow a strain or a field, and directions in which it slides are pinned. That can leave one cell's modulus a fifth too high. The moduli are Voigt's averages, an upper bound. Neighbours are counted within 1.32 times the cation's usual distance to its three nearest anions, and their means are over the cations. The mean bond length averages each kind of bond's median. The formation energy is from the elements' crystals and molecules, whose runs had their own cutoff and k-meshes, with no correction. The electrons' responses are plain r²SCAN's. The spectrum is of independent electrons on a finer mesh, with the empty bands raised by HSE06's shift. Tauc's line is fitted where α is 30,000 to 200,000 per cm, and no gap is given where it ends well below the cells' lowest transitions. The index is at 633 nm, from ε∞ in a finite field, with that spectrum's dispersion.", "check_against_measurements": {"summary": "Against measurements on dense films and bulk glasses of oxides and oxynitrides, this method's mean error, and its root-mean-square error in a change, were: density 1% low and 5% (45 cases); Young's modulus 18% low and 21% (29 cases); index 1% high and 3% (34 cases); dielectric constant κ 3% low and 37% (76 cases); Tauc gap 13% low and 23% (31 cases, and 1 with no value). Over amorphous materials of all sorts, they were 1% high and 2% for 50 bond lengths, and 1% high and 13% for 53 coordination numbers. No formation energy or thermal conductivity was compared.", "properties": {"density": {"bar": "met", "least_change_taken_as_resolved": "12%"}, "Young's modulus": {"bar": "missed, with an error in a change of 21% (23% among films), against a bar of 11% and 64% for predicting no change", "least_change_taken_as_resolved": "26%"}, "refractive index": {"bar": "missed, with an error in a change of 4.1% among films, against a bar of 3.5% and 19% for predicting no change", "least_change_taken_as_resolved": "7%"}, "dielectric constant κ": {"bar": "missed, with an error in a change of 37% (45% among films), against a bar of 15% and 90% for predicting no change", "least_change_taken_as_resolved": "57%"}, "Tauc gap": {"bar": "missed, with an error in a change of 23%, against a bar of 9% and 39% for predicting no change", "least_change_taken_as_resolved": "26%"}, "mean bond length": {"bar": "missed, with an error in a change of 2.7% among films, against a bar of 2% and 22% for predicting no change", "least_change_taken_as_resolved": "4%"}, "mean coordination number": {"bar": "missed, with an error in a change of 13% (15% among films), against a bar of 10% and 69% for predicting no change", "least_change_taken_as_resolved": "17%"}}}, "caution": "Some of these results are doubtful; see the notes after them.", "density_g_per_cm3": {"mean": 2.302, "standard_error": 0.043, "cells": 6}, "youngs_modulus_gpa": {"mean": 89.445, "standard_error": 5.424, "cells": 6}, "refractive_index": {"mean": 1.617, "standard_error": 0.016, "cells": 4}, "static_dielectric_constant": {"mean": 4.572, "standard_error": 0.13, "cells": 4}, "tauc_gap_ev": {"mean": 5.462, "standard_error": 0.208, "cells": 4}, "mean_coordination": {"mean": 3.57, "standard_error": 0.011, "cells": 6}, "mean_bond_length_angstrom": {"mean": 1.583, "standard_error": 0.001, "cells": 6}, "formation_energy_ev_per_atom": {"mean": -2.133, "standard_error": 0.006, "cells": 6}, "reuss_lower_bound_on_youngs_modulus_gpa": 80.07, "neighbours": {"B": {"N": {"number": 1.422, "median_distance_angstrom": 1.45}, "O": {"number": 1.478, "median_distance_angstrom": 1.374}}, "N": {"B": {"number": 1.123, "median_distance_angstrom": 1.45}, "Si": {"number": 1.781, "median_distance_angstrom": 1.73}}, "O": {"B": {"number": 0.545, "median_distance_angstrom": 1.374}, "Si": {"number": 1.463, "median_distance_angstrom": 1.625}}, "Si": {"N": {"number": 1.45, "median_distance_angstrom": 1.73}, "O": {"number": 2.55, "median_distance_angstrom": 1.625}}}, "spectrum": {"note": "Near and below the gap it includes the defect states that so fast a quench leaves.", "photon_energy_ev": [4.5, 5.0, 5.5, 6.0, 6.5, 7.0, 7.5, 8.0, 8.5], "epsilon_2": [0.0, 0.002, 0.018, 0.106, 0.325, 0.429, 0.897, 1.083, 1.293]}, "notes_on_the_results": {"known_limit": "Over the 6 cells of amorphous Si₆₁B₃₉ oxynitride with 32% N, 10 of the 90 B atoms have only two neighbours. The learned potential's fast quench often leaves such atoms, so boron's coordination here, and the properties that depend on it, needn't be a real glass's.", "remarks": ["HSE06's highest filled and lowest empty levels at Γ, which may be a defect's, lie 5.37, 5.49, 5.82, 4.17 eV apart in the cells. It puts the six levels on each side of the gap 0.97 eV further apart, on average, than r²SCAN does.", "Tauc's line is fitted to the cells' mean r²SCAN spectrum of independent electrons, raised by that much, where α is 30,000 to 200,000 cm⁻¹. α first reaches 10,000 cm⁻¹ at 5.95 eV and 100,000 cm⁻¹ at 7.15 eV.", "The cells' own indices are 1.619, 1.594, 1.662, 1.594, and those cells' mean density is 2.292 g/cm³."]}, "run_times": ["melt and quench on the learned potential PET-MAD-S 1.6 (with VASP's single points, to correct its pressure), 6 runs (97 to 100 atoms): 7,055 to 7,479 s each on 4 vCPUs (AMD EPYC).", "r²SCAN+rVV10 relaxation in VASP, 6 runs (97 to 100 atoms): 243 to 491 s each on 16 vCPUs (AMD EPYC).", "r²SCAN response to a field in VASP, 4 runs (97 to 100 atoms): 661 to 1,647 s each on 16 vCPUs (AMD EPYC).", "r²SCAN response to a field in VASP (again, by damped steps, as the Born charges had missed their sum rule), 3 runs (97 to 100 atoms): 1,321 to 1,848 s each on 16 vCPUs (AMD EPYC).", "r²SCAN+rVV10 force constants in VASP, 4 runs (97 to 100 atoms): 251 to 599 s each on 16 vCPUs (AMD EPYC).", "r²SCAN+rVV10 elastic constants in VASP, 6 runs (97 to 100 atoms): 565 to 979 s each on 16 vCPUs (AMD EPYC, Intel Xeon).", "HSE06 levels in VASP, 4 runs (97 to 100 atoms): 62 to 152 s each on 16 vCPUs (AMD EPYC).", "r²SCAN optical spectrum in VASP, 4 runs (97 to 100 atoms): 313 to 574 s each on 16 vCPUs (AMD EPYC)."]}